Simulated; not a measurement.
{"formula": "AgInW2O8", "space_group": "P2/c", "property": "point defect", "of": {"defect": "O vacancy", "site": ["O", "4g", 0.1476, 0.1319, 0.6197]}, "method": {"name": "r²SCAN supercell at one k-point, searched from several starting structures in PBEsol, corrected for its size, and set against HSE06's band edges", "program": "VASP 6.6.1, with our DFT code for the band edges and the permittivity, our DFT code for the search for higher spins, and pydefect 0.10.1 for the correction", "known_error": "Seven anion vacancies' levels were 0.6 eV from measured ones on average; formation energies were 0.5 eV off for Schottky and Frenkel pairs, nearly all in halides, and a like calculation of neutral oxygen vacancies was 0.8 eV off."}, "notes": ["The remaining notes are on the crystal's structure and ground state.", "r²SCAN puts Cu's and Ag's filled d levels too high, so such a compound's gap is typically 0.8 to 1.5 eV too narrow, and can close."], "caution": "Some of these results are doubtful; see the notes after them.", "values": {"host_band_gap_eV": 3.52, "stable_charges": null, "transition_levels": [{"charges": "+2/+1", "above_valence_band_eV": null, "below_conduction_band_eV": null}, {"charges": "+1/0", "above_valence_band_eV": null, "below_conduction_band_eV": null}, {"charges": "0/-1", "above_valence_band_eV": null, "below_conduction_band_eV": null}, {"charges": "-1/-2", "above_valence_band_eV": null, "below_conduction_band_eV": null}], "formation_energy_with_fermi_level_at_valence_band_top_eV": {"+2": -0.64, "+1": 1.28, "0": null, "-1": 6.57, "-2": null}, "formation_energy_with_fermi_level_in_mid_gap_eV": 2.88, "growth_for_these_energies": {"favours_the_defect": "most", "chemical_potentials_from_elements_at_0_K_eV": {"O": -1.25}, "in_equilibrium_with": ["elemental Ag", "solid WO₃ from the Materials Project", "solid In₂WO₆ (structure by analogy)"]}, "opposite_growth": {"chemical_potentials_from_elements_at_0_K_eV": {"O": -1.1}, "in_equilibrium_with": ["O₂ gas at 1000 K and 1 bar"], "adds_to_formation_energy_eV": 0.15}, "unpaired_electrons": {"+2": 0, "+1": 1, "0": null, "-1": 1, "-2": null}, "capture_of_a_carrier": {"charge_before": 1, "captures": "hole", "zero_phonon_line_eV": 1.92, "relaxation_energy_eV": 0.9, "mean_phonon_energy_meV": 66, "huang_rhys_factor": 13.6, "classical_barrier_to_nonradiative_capture_eV": 0.29, "emission_peak_if_radiative_eV": 1.03, "emission_width_at_300_K_eV": 0.62}}, "structure": {"cell": {"a": 10.271, "b": 5.84, "c": 5.039, "beta": 90.84}, "sites": [["Ag", "2e", 0, 0.186, 0.25], ["In", "2f", 0.5, 0.1858, 0.25], ["W", "4g", 0.2597, 0.3223, 0.7549], ["O", "4g", 0.1476, 0.1319, 0.6197], ["O", "4g", 0.1714, 0.4051, 0.0622], ["O", "4g", 0.369, 0.3961, 0.4514], ["O", "4g", 0.3847, 0.1234, 0.8963]], "relaxed_in": "r²SCAN", "starting_structure": "a calculated one from the Materials Project"}, "ground_state": {"method": "r²SCAN", "program": "our DFT code", "energy_above_hull_meV_per_atom": 0, "magnetic_order": "none"}, "notes_on_the_results": {"notes": ["Charges from +2 to −2 were calculated, in a supercell of 96 atoms whose images lie 11.6 Å apart. There, at one mean-value k-point, away from Γ, VASP relaxed twelve defect structures with PBEsol, and then, with r²SCAN, the best at each charge that the defect held. A relaxation stops, often at its first step in the second functional, once it is predicted to gain under 4 meV more in the first or 8 meV in the second, and that gain is counted. One that runs out of steps may have up to 50 meV left. The size correction (after Kumagai and Oba) uses a static permittivity of 11.0 to 17.4 by axis. Of three sites it is on the one that is lowest at a charge of +2, by 0.23 and 0.64 eV in PBEsol. Its other charges were started only there, and on another site its levels may differ. Of the four sites that O has, only three were calculated.", "Aligned by the mean electrostatic potential, HSE06's valence-band top lies 0.81 eV below r²SCAN's, and its conduction-band bottom 0.39 eV above r²SCAN's, whose gap is 2.32 eV with the supercell's settings. These values leave out spin–orbit coupling, which narrows the ground state's gap by 0.08 eV. Unless it is said below, a deep level stays put while those edges move, so its depth changes by that edge's shift.", "At a charge of +2, its nearest W (at first 1.73 Å away) moves about 0.5 Å outwards. At a charge of +1, with one unpaired electron and 77% of the atoms' spin on one W, its nearest W (at first 1.73 Å away) moves about 0.45 Å outwards. At a charge of 0, one Ag atom nearby moves 1.3 Å towards the site, and then has 5 O at 2.53 to 2.94 Å, 1 W at 2.73 Å and 1 Ag at 2.74 Å. At a charge of −1, with one unpaired electron and 64% of the atoms' spin on one W, one Ag atom nearby moves 1.2 Å towards the site, and then has 3 O at 2.20 to 2.68 Å and 1 Ag at 2.53 Å, while one other Ag atom moves 0.6 Å towards the site. At a charge of −2, one Ag atom nearby moves 1.2 Å towards the site, and then has 3 O at 2.22 to 2.69 Å and 1 Ag at 2.57 Å.", "Where a closed shell's last filled and first empty orbitals lay close in energy and were at least partly localised, our DFT code relaxed it in r²SCAN both without spin and as a triplet. For the charge of 0, where they lay 0.95 eV apart, the triplet lies 0.18 eV higher than the closed shell. For the charge of −2, where they lay 0.19 eV apart, the triplet lies 0.16 eV higher than the closed shell once the spread carriers have moved with the band edges (0.22 eV lower before). So the spin at −2 is unsure in r²SCAN. No state with opposed spins and no net moment was sought.", "For the charge of −2 the higher spin is passed over only for how its spread carriers are counted. With the true, wider gap the defect might hold them otherwise than in r²SCAN, and that spin might then be the lower. So the energy at a charge of −2 turns on that, and isn't settled. That leaves the list of stable charges and the level (−1/−2) unsettled.", "At a charge of +1 the defect can capture a hole from the valence-band top, which frees 1.92 eV. The atoms then move, by 2.9 amu^½ Å in mass-weighted distance, and give 0.90 eV to phonons, so the emission peaks at 1.03 eV. Of that relaxation, 0.26 eV is the correction for the cell's size, mostly for the ions' polarisation beyond it. The motion and its forces are only those within the cell. By the forces that set off that motion, the phonons' mean energy is 66 meV, and so the Huang–Rhys factor is 14. That makes the band 0.57 eV wide at half its height in the cold, and 0.62 eV at 300 K. The two states' parabolas cross 0.29 eV up, which is the classical barrier to capture without light. Any error in HSE06's gap passes into these energies. Stiff modes rule the phonons' mean energy, so the Huang–Rhys factor is a lower bound. The hole is taken from its band's edge, though by this method it first traps itself in this crystal, by 0.45 eV, which would lower the zero-phonon line by as much. In our tests in GaN, this method's emission peaks were 0.15 to 0.9 eV too low.", "A separate search, for the crystal's neutral vacancies, which our DFT code relaxed from a learned potential's guesses, found this defect lower at a charge of 0, though perhaps on another site. So a stable charge or a level may be missing or wrong here.", "These numbers aren't settled, and are only for information. With the Fermi level at the valence-band top, the formation energy came out at 10.08 eV at a charge of −2.", "O₂ is taken as no richer than at 1000 K and 1 bar, and all else is at 0 K. With the Fermi level near enough to the valence-band top its energy is below zero, so it would form until it had pushed the Fermi level back.", "By this method, the last electron at a charge of −2 is bound hardly more deeply, if at all, than one that traps itself in the perfect crystal, which gains 0.41 eV with its self-interaction avoided. So it may belong or pass to the host, and that charge may not be stable. The charge 0 is stable by only 0.12 eV, which is within this method's error, so it may not be stable at all. Only the nearest neighbours are listed, so longer bonds may be left out. In such a compound of W, HSE06's gap may be too wide as well as too narrow, and the levels' depths err with it. The edges' error also passes into the formation energies of charged states, and of those with a shallow or localised carrier.", "Another form of this crystal is 3 meV per atom lower, so this one may be unstable to a distortion that this supercell can't hold.", "At some charges this defect may have a lower structure than the one that is described here, on this site or another. So the values that this is likeliest to change aren't given, and the others are for the structures that were found."]}, "run_times": {"this_property": ["Our DFT code, r²SCAN single point (24 atoms, 36 k-points): 15 s on 4 vCPUs (AMD EPYC).", "Our DFT code, HSE06 single point with band energies (24 atoms, 36 k-points, bands at 6 k-points): 3.8 min on 16 vCPUs (AMD EPYC).", "Our DFT code, r²SCAN single point with band energies (24 atoms, 64 k-points, bands at 4 k-points): 21 s on 4 vCPUs (AMD EPYC).", "Our DFT code, r²SCAN DFPT Γ-point phonons, permittivity and Born charges with their ground state (24 atoms, 48 k-points, further k-points of its own for the field's response): 87 s on 16 vCPUs (AMD EPYC).", "pydefect, finite-size charge corrections, 18 runs: 2 to 3 s each on 4 vCPUs, summing to 37 s.", "Our DFT code, r²SCAN relaxation of a supercell's atoms, to compare its spins, 4 runs (95 atoms, 1 k-point): from 1.7 min (3 steps) to 19 min (spin-polarised, 6 steps) on 4 vCPUs (Intel Xeon), summing to 42 min.", "Its runs, timed or not, include those on the perfect crystal, and any on an element, but not those behind its hull of competing phases."]}}